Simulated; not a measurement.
{"formula": "Zr2PdH2", "space_group": "I4/mmm", "property": "surface energy and work function", "of": {"face": "(1 0 1)", "termination": "half a plane of Pd, with H at 0.78 Å beneath it as cut"}, "method": {"name": "r²SCAN on a slab", "program": "dft", "known_error": "In our r²SCAN tests, work functions were 0.2 eV too low on average and up to 0.7 (37 faces of 16 crystals), and five elements' mean surface energies within 21% of measurement; compounds' are untested."}, "notes": ["The surface stress is rough: in our test on one face of a metal, it went from 0.8 to 1.9 N/m with the mesh and the thickness.", "The cut leaves half of one plane on each side, and a face that ends in a whole plane can have very different values.", "The slab is bare and stoichiometric. A learned potential (PET-OMat) chose its cut and starting positions, from which r²SCAN relaxed it. A reconstruction may have been missed, and no other thickness was tried."], "structure": {"cell": {"a": 3.216, "c": 12.487}, "sites": [["Zr", "4e", 0, 0, 0.3574], ["Pd", "2a", 0, 0, 0], ["H", "4d", 0, 0.5, 0.25]], "relaxed_in": "r²SCAN", "starting_structure": "a calculated one from the Materials Project", "slab": {"atoms": 50, "thickness_A": 15.6, "surface_cell": {"a": 3.22, "b": 12.89, "gamma": 90.0}}}, "values": {"surface_energy_J_per_m2": 1.68, "work_function_eV": 3.91, "tensile_surface_stress_averaged_over_directions_N_per_m": 2.4, "outer_atoms_move_out_from_slab_middle_A": {"Pd": -0.01}}, "ground_state": {"method": "r²SCAN", "program": "dft", "energy_above_hull_meV_per_atom": 61, "magnetic_order": "none"}, "notes_on_the_results": {"notes": ["The cut breaks 19.3 Zr–Pd (2.89 Å), 19.3 Zr–Zr (3.22 to 3.52 Å), 9.6 Zr–H (2.09 Å) and 4.8 Pd–Pd (3.22 Å) bonds per nm², for the two new faces together.", "Another cut of this face gives 1.73 J/m², as the mean of its two sides."]}, "run_times": {"this_property": ["The learned potential PET-OMat, first guess at the structure, which DFT may not use (5 atoms): 9 s on 4 vCPUs (AMD EPYC).", "The learned potential PET-OMat, screening and relaxations of candidate slabs, 3 runs (at most 112 atoms): from 39 s (1 face) to 4.4 min (12 faces) on 16 vCPUs (AMD EPYC), summing to 5.9 min.", "r²SCAN relaxation in a fixed cell, 4 runs (cell with vacuum): from 17 s (15 atoms, 144 k-points, 4 steps) to 63 s (25 atoms, 72 k-points, 6 steps) on 16 vCPUs (AMD EPYC), summing to 3.2 min.", "r²SCAN single point, 4 runs: from 14 s (10 atoms, 1,785 k-points) to 61 s (50 atoms, 85 k-points, cell with vacuum) on 16 vCPUs (AMD EPYC), summing to 3.0 min.", "r²SCAN single point, 4 runs: from 29 s (5 atoms, 3,179 k-points) to 53 s (5 atoms, 3,213 k-points) on 4 vCPUs (AMD EPYC), summing to 2.7 min.", "Together these used 3.4 vCPU-hours.", "These runs were for 4 cuts of its faces together."]}}